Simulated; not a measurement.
{"formula": "Nb3Al2N", "space_group": "P4_132", "property": "vacancy", "of": {"defect": "N vacancy", "charge": 0}, "method": {"name": "r²SCAN supercell, relaxed in a fixed cell", "program": "dft", "known_error": "In 25 pure metals the vacancy's energy was 0.3 eV from the measured one on average and up to 1.1 eV off; no alloy or metallic compound was checked, and of magnetic compounds only two oxides, whose O vacancies were 0.3 and 0.9 eV too high."}, "notes": ["It is in a supercell of 48 atoms that repeats every 9.9 Å.", "In the compound the chemical potential of N is at most its element's, and wherever it is lower, the vacancy costs less by as much."], "structure": {"cell": {"a": 7.036}, "sites": [["Nb", "12d", 0.125, 0.2051, 0.4551], ["Al", "8c", 0.0716, 0.0716, 0.0716], ["N", "4a", 0.375, 0.375, 0.375]], "relaxed_in": "r²SCAN", "starting_structure": "a calculated one from the Materials Project"}, "values": {"formation_energy_with_its_atom_put_in_its_element_eV": 3.35, "the_same_with_no_atom_moved_eV": 3.47, "element_as": "N₂ molecules", "change_of_net_moment_muB": 0.0}, "ground_state": {"method": "r²SCAN", "program": "dft", "energy_above_hull_meV_per_atom": 0, "magnetic_order": "none"}, "notes_on_the_results": {"notes": ["Relaxing moves the nearest atoms: 6 Nb by 0.02 Å outwards.", "A learned potential (PET-OMat) gave DFT its first guess, and found no other low minimum by pushing the atoms around this vacancy."]}, "run_times": {"this_property": ["The learned potential PET-OMat, relaxations of a supercell with a vacancy (47 atoms, 1 defect position): 51 s on 16 vCPUs (AMD EPYC).", "r²SCAN relaxation in a fixed cell, 2 runs (3×3×3 k-mesh): 19 s (47 atoms, 5 steps) and 19 s (48 atoms, 4 steps) on 16 vCPUs (AMD EPYC).", "r²SCAN single point, 4 runs: from 14 s (24 atoms, 432 k-points) to 39 s (47 atoms, 6×6×6 k-mesh) on 16 vCPUs (AMD EPYC), summing to 1.7 min.", "r²SCAN single point, 2 runs: 13 s (24 atoms, 54 k-points) and 35 s (47 atoms, 3×3×3 k-mesh) on 4 vCPUs (AMD EPYC).", "Together these used 54 vCPU-minutes.", "Its runs, timed or not, include those on the perfect crystal, but not any shared ones behind its element's energy."]}}